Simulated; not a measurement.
{"material": "amorphous Al₅₂B₂₀Si₁₆Zr₁₂ oxide", "family": "silicate glasses and oxynitrides", "design": {"base": "Al", "second": "Si", "second_percent": 16, "third": "B", "third_percent": 20, "fourth": "Zr", "fourth_percent": 12, "nitrogen": 0}, "nominal_atomic_percent": {"Al": 19.7, "B": 7.58, "O": 62.12, "Si": 6.06, "Zr": 4.55}, "method": "One cell of this glass, which learned potentials quenched from the melt and DFT then relaxed. One cell's values scatter about the glass's. Springs kept the hot anions from pairing. So fast a quench leaves more disorder than a real glass has, and the composition may really crystallise or unmix. VASP then calculated the cells in r²SCAN+rVV10 at one k-point, without spin. A cell counts as relaxed if no force is over 0.15 eV/Å. A learned potential proposes how the ions follow a strain or a field, and directions in which it slides are pinned. That can leave one cell's modulus a fifth too high. The moduli are Voigt's averages, an upper bound. Neighbours are counted within 1.32 times the cation's usual distance to its three nearest anions, and their means are over the cations. The mean bond length averages each kind of bond's median. The formation energy is from the elements' crystals and molecules, whose runs had their own cutoff and k-meshes, with no correction. The electrons' responses are plain r²SCAN's. The spectrum is of independent electrons on a finer mesh, with the empty bands raised by HSE06's shift. Tauc's line is fitted where α is 30,000 to 200,000 per cm, and no gap is given where it ends well below the cells' lowest transitions. The index is at 633 nm, from ε∞ in a finite field, with that spectrum's dispersion.", "check_against_measurements": {"summary": "Against measurements on dense films and bulk glasses of oxides and oxynitrides, this method's mean error, and its root-mean-square error in a change, were: density 1% low and 5% (45 cases); Young's modulus 18% low and 21% (29 cases); index 1% high and 3% (34 cases); dielectric constant κ 3% low and 37% (76 cases); Tauc gap 13% low and 23% (31 cases, and 1 with no value). Over amorphous materials of all sorts, they were 1% high and 2% for 50 bond lengths, and 1% high and 13% for 53 coordination numbers. No formation energy or thermal conductivity was compared.", "properties": {"density": {"bar": "met", "least_change_taken_as_resolved": "12%"}, "Young's modulus": {"bar": "missed, with an error in a change of 21% (23% among films), against a bar of 11% and 64% for predicting no change", "least_change_taken_as_resolved": "26%"}, "refractive index": {"bar": "missed, with an error in a change of 4.1% among films, against a bar of 3.5% and 19% for predicting no change", "least_change_taken_as_resolved": "7%"}, "dielectric constant κ": {"bar": "missed, with an error in a change of 37% (45% among films), against a bar of 15% and 90% for predicting no change", "least_change_taken_as_resolved": "57%"}, "Tauc gap": {"bar": "missed, with an error in a change of 23%, against a bar of 9% and 39% for predicting no change", "least_change_taken_as_resolved": "26%"}, "mean bond length": {"bar": "missed, with an error in a change of 2.7% among films, against a bar of 2% and 22% for predicting no change", "least_change_taken_as_resolved": "4%"}, "mean coordination number": {"bar": "missed, with an error in a change of 13% (15% among films), against a bar of 10% and 69% for predicting no change", "least_change_taken_as_resolved": "17%"}}}, "atoms_in_the_cell": {"Al": 19, "B": 7, "O": 61, "Si": 6, "Zr": 5}, "density_g_per_cm3": 3.313, "youngs_modulus_gpa": 114.63, "mean_coordination": 4.405, "mean_bond_length_angstrom": 1.793, "formation_energy_ev_per_atom": -3.087, "bulk_modulus_gpa": 86.15, "shear_modulus_gpa": 44.839, "failures": [], "structure_from_the_learned_potential": {"cubic_cell_side_angstrom": 10.319, "positions_angstrom": {"Al": [[4.892, 1.305, 5.794], [7.536, 6.346, 0.248], [1.94, 1.086, 4.385], [0.578, 3.022, 0.087], [9.175, 3.782, 3.28], [2.259, 0.002, 6.656], [5.05, 8.106, 0.607], [5.548, 3.807, 0.96], [4.656, 5.562, 9.581], [9.875, 2.216, 5.812], [8.558, 1.288, 2.839], [1.204, 3.666, 7.446], [9.282, 5.185, 8.574], [2.868, 7.562, 5.506], [2.223, 8.816, 2.473], [6.516, 1.28, 7.861], [8.047, 3.1, 0.216], [0.558, 8.464, 4.559], [0.193, 5.599, 5.911]], "B": [[6.573, 5.226, 7.36], [7.344, 5.388, 4.774], [8.716, 2.127, 7.82], [5.041, 3.33, 3.575], [4.264, 10.06, 8.931], [2.778, 0.404, 1.036], [1.95, 3.493, 2.704]], "O": [[5.136, 2.636, 4.74], [7.129, 4.651, 0.579], [1.752, 3.13, 9.1], [8.907, 6.772, 9.352], [9.477, 8.571, 7.548], [0.408, 3.849, 5.688], [5.449, 7.362, 2.246], [3.592, 10.125, 1.987], [0.537, 7.84, 2.73], [7.62, 4.893, 8.104], [6.324, 9.29, 1.104], [1.697, 8.825, 6.09], [5.335, 0.633, 9.107], [5.942, 6.879, 9.952], [7.055, 8.085, 6.666], [1.523, 10.058, 0.996], [9.945, 2.658, 7.682], [7.283, 6.567, 4.114], [9.131, 8.661, 4.933], [5.924, 0.083, 6.555], [7.929, 4.25, 4.398], [10.119, 1.458, 10.287], [9.378, 10.296, 2.084], [4.951, 2.796, 2.356], [2.391, 4.771, 2.848], [2.328, 2.557, 3.631], [3.221, 0.299, 8.112], [8.626, 2.809, 1.9], [5.265, 5.351, 7.803], [4.15, 8.946, 9.617], [8.53, 7.038, 1.606], [0.745, 6.202, 0.739], [9.481, 2.127, 4.101], [9.495, 4.031, 9.916], [9.52, 9.25, 10.095], [4.529, 5.257, 1.142], [2.917, 7.601, 1.157], [3.521, 5.914, 5.348], [5.975, 9.001, 4.432], [4.761, 3.718, 9.652], [3.098, 7.876, 3.727], [5.242, 2.389, 7.214], [6.92, 0.719, 3.014], [3.271, 1.411, 0.317], [1.112, 6.798, 5.119], [7.836, 2.103, 8.87], [9.946, 5.286, 2.972], [3.374, 0.628, 5.39], [2.942, 3.456, 6.988], [3.006, 6.066, 9.358], [1.149, 7.861, 9.197], [5.055, 4.669, 3.821], [1.013, 1.16, 5.978], [8.208, 1.569, 6.676], [6.492, 2.237, 0.591], [8.959, 6.336, 6.246], [6.515, 5.23, 5.962], [0.495, 5.285, 7.717], [4.316, 8.259, 6.384], [1.128, 3.134, 1.697], [1.378, 9.903, 3.702]], "Si": [[10.196, 0.062, 0.715], [9.876, 8.109, 9.036], [5.756, 8.815, 6.01], [8.632, 7.919, 6.297], [10.113, 6.559, 2.034], [1.994, 6.914, 10.242]], "Zr": [[7.061, 8.221, 3.003], [3.644, 2.404, 8.776], [3.815, 6.096, 2.901], [4.489, 4.423, 5.989], [5.608, 0.778, 1.56]]}}, "structure_relaxed_by_dft": {"cubic_cell_side_angstrom": 10.314, "positions_angstrom": {"Al": [[4.899, 1.305, 5.788], [7.539, 6.345, 0.252], [1.946, 1.081, 4.385], [0.583, 3.021, 0.091], [9.171, 3.777, 3.282], [2.259, 10.311, 6.658], [5.077, 8.109, 0.598], [5.542, 3.805, 0.955], [4.663, 5.564, 9.565], [9.873, 2.209, 5.812], [8.543, 1.284, 2.851], [1.206, 3.668, 7.44], [9.287, 5.171, 8.58], [2.858, 7.557, 5.514], [2.218, 8.811, 2.473], [6.517, 1.277, 7.866], [8.038, 3.097, 0.223], [0.558, 8.464, 4.552], [0.187, 5.597, 5.903]], "B": [[6.59, 5.215, 7.35], [7.338, 5.398, 4.759], [8.727, 2.116, 7.833], [5.041, 3.333, 3.569], [4.255, 10.053, 8.933], [2.765, 0.407, 1.037], [1.964, 3.496, 2.706]], "O": [[5.135, 2.623, 4.727], [7.126, 4.652, 0.579], [1.752, 3.143, 9.098], [8.902, 6.76, 9.344], [9.455, 8.572, 7.544], [0.396, 3.847, 5.685], [5.451, 7.376, 2.238], [3.585, 10.129, 1.993], [0.538, 7.836, 2.726], [7.645, 4.855, 8.076], [6.34, 9.299, 1.104], [1.686, 8.823, 6.082], [5.328, 0.632, 9.102], [5.953, 6.879, 9.938], [7.042, 8.073, 6.668], [1.513, 10.037, 1.006], [9.958, 2.649, 7.682], [7.281, 6.579, 4.098], [9.117, 8.667, 4.92], [5.924, 0.083, 6.561], [7.913, 4.251, 4.379], [10.134, 1.452, 10.285], [9.354, 10.286, 2.087], [4.933, 2.803, 2.345], [2.41, 4.773, 2.87], [2.338, 2.542, 3.62], [3.207, 0.294, 8.116], [8.618, 2.8, 1.904], [5.281, 5.341, 7.805], [4.143, 8.944, 9.636], [8.534, 7.038, 1.599], [0.739, 6.189, 0.726], [9.472, 2.122, 4.103], [9.493, 4.019, 9.919], [9.504, 9.245, 10.089], [4.536, 5.269, 1.13], [2.898, 7.597, 1.162], [3.518, 5.915, 5.379], [5.967, 8.999, 4.435], [4.752, 3.716, 9.648], [3.099, 7.874, 3.733], [5.249, 2.39, 7.207], [6.904, 0.717, 3.024], [3.251, 1.408, 0.303], [1.106, 6.796, 5.113], [7.839, 2.09, 8.882], [9.948, 5.274, 2.967], [3.378, 0.625, 5.394], [2.938, 3.442, 6.982], [3.008, 6.064, 9.348], [1.144, 7.863, 9.194], [5.064, 4.673, 3.825], [1.017, 1.157, 5.977], [8.211, 1.565, 6.683], [6.484, 2.235, 0.591], [8.946, 6.334, 6.221], [6.511, 5.252, 5.951], [0.492, 5.288, 7.709], [4.303, 8.265, 6.392], [1.136, 3.154, 1.693], [1.375, 9.902, 3.697]], "Si": [[10.186, 0.054, 0.721], [9.863, 8.103, 9.028], [5.747, 8.812, 6.016], [8.618, 7.916, 6.285], [10.111, 6.553, 2.031], [1.992, 6.909, 10.236]], "Zr": [[7.071, 8.245, 3.003], [3.636, 2.405, 8.767], [3.829, 6.107, 2.892], [4.494, 4.421, 5.984], [5.591, 0.78, 1.565]]}}, "run_times": ["melt and quench on the learned potential PET-MAD-S 1.6 (with VASP's single points, to correct its pressure), 6 runs (98 to 103 atoms): 6,035 to 6,492 s each on 4 vCPUs (AMD EPYC).", "r²SCAN+rVV10 relaxation in VASP, 6 runs (98 to 103 atoms): 333 to 875 s each on 16 vCPUs (AMD EPYC, Intel Xeon).", "r²SCAN response to a field in VASP, 4 runs (98 to 103 atoms): 1,239 to 1,601 s each on 16 vCPUs (AMD EPYC).", "r²SCAN+rVV10 force constants in VASP, 4 runs (98 to 103 atoms): 547 to 583 s each on 16 vCPUs (AMD EPYC, Intel Xeon).", "r²SCAN+rVV10 elastic constants in VASP, 5 runs (98 to 103 atoms): 681 to 996 s each on 16 vCPUs (AMD EPYC, Intel Xeon).", "HSE06 levels in VASP, 4 runs (98 to 103 atoms): 125 to 235 s each on 16 vCPUs (AMD EPYC, Intel Xeon).", "r²SCAN optical spectrum in VASP, 4 runs (98 to 103 atoms): 400 to 758 s each on 16 vCPUs (AMD EPYC, Intel Xeon).", "r²SCAN+rVV10 elastic constants in VASP, with no result: 612 s on 16 vCPUs (AMD EPYC)."]}